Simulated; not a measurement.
{"formula": "Ag2Al2TeS3", "space_group": "C2", "property": "point defect", "of": {"defect": "Ag vacancy"}, "method": {"name": "HSE06 supercell at one k-point, with the atoms held where r²SCAN left them after a search in PBEsol, and corrected for its size", "program": "VASP 6.6.1, with our DFT code for the band gap and the permittivities, and pydefect 0.10.1 for the correction", "known_error": "This sort of defect wasn't checked systematically, but donors' levels deeper than 0.1 eV were 0.3 eV from measured ones on average, and anion vacancies' 0.5 eV; it binds localised holes less deeply than our study in r²SCAN, by up to 2 eV in the widest gaps."}, "notes": ["Charges from +1 to −1 were calculated, in a supercell of 48 atoms whose images lie 10.7 Å apart. There, at one mean-value k-point, away from Γ, VASP relaxed six defect structures with PBEsol, and then, with r²SCAN, the best at each charge that the defect held. A relaxation stops, often at its first step in the second functional, once it is predicted to gain under 4 meV more in the first or 8 meV in the second, and that gain is counted. One that runs out of steps may have up to 50 meV left. The size correction (after Kumagai and Oba) uses a static permittivity of 8.0 to 8.7 by axis.", "The remaining notes are on the crystal's structure and ground state.", "r²SCAN puts Cu's and Ag's filled d levels too high, so such a compound's gap is typically 0.6 to 1.1 eV too narrow, and can close."], "caution": "Some of these results are doubtful; see the notes after them.", "structure": {"cell": {"a": 12.043, "b": 5.796, "c": 6.028, "beta": 117.45}, "sites": [["Ag", "4c", 0.1412, 0, 0.8708], ["Al", "4c", 0.1313, 0.544, 0.3967], ["Te", "2a", 0, 0.3008, 0], ["S", "2b", 0, 0.7446, 0.5], ["S", "4c", 0.2496, 0.2874, 0.6989]], "relaxed_in": "r²SCAN", "starting_structure": "a calculated one from the Open Quantum Materials Database"}, "values": {"host_band_gap_eV": 2.6, "stable_charges": [0, -1], "further_charges_may_be_stable": true, "transition_levels": [{"charges": "0/-1", "above_valence_band_eV": 0.33, "below_conduction_band_eV": 2.27}]}, "ground_state": {"method": "r²SCAN", "program": "our DFT code", "energy_above_hull_meV_per_atom": 49, "magnetic_order": "none"}, "notes_on_the_results": {"notes": ["VASP then ran HSE06 on two of the defect's structures and on the perfect cell, with the atoms held. Those are the states that were stable in r²SCAN or might become so, and the hybrid hasn't tested any other charge. The valence-band top is the perfect cell's highest level, moved by r²SCAN's step from its k-point to the true top, and the gap of 2.6 eV is HSE06's by our DFT code. These values leave out spin–orbit coupling, which narrows the ground state's gap by 0.05 eV.", "As the Fermi level rises through the gap, the defect's charge goes from 0 to −1. (0/−1) lies 0.33 eV above the valence-band top and 2.27 eV below the conduction-band bottom. No positive state was found to be stable in the gap (but no starting structure put a second hole into the first one's distortion).", "Counting from the valence-band top, the study from r²SCAN's energies, in the same gap, has (0/−1) at 0.55 eV. That study's energy at a charge of 0 isn't plain r²SCAN's, whose self-interaction tends to spread a carrier. The trapped hole's energy is taken from its orbital, as calculated in the same structure without that carrier.", "At a charge of −1, its 3 nearest S (at first 2.56 to 2.61 Å away) move about 0.05 Å inwards, and its nearest Te (at first 2.79 Å away) moves about 0.3 Å inwards. At a charge of 0, with one unpaired electron and 52% of the atoms' spin on one Te, its 3 nearest S (at first 2.56 to 2.61 Å away) move about 0.1 Å inwards, and its nearest Te (at first 2.79 Å away) moves about 0.15 Å inwards.", "With self-interaction taken out, the study in r²SCAN traps a hole 0.55 eV from the valence-band top, at a charge of 0. Methods can differ by half an eV or more on such a carrier, even on one structure.", "HSE06 often makes so wide a gap too narrow, by a few tenths of an eV or, in the widest, by over 2 eV, so levels may lie further from one edge or both than is given, and one just inside the true gap may be missed."]}, "run_times": {"this_property": ["Our DFT code, r²SCAN single point (8 atoms, 60 k-points): 9 s on 4 vCPUs (AMD EPYC).", "Our DFT code, HSE06 single point with band energies (8 atoms, 60 k-points, bands at 3 k-points): 64 s on 16 vCPUs (AMD EPYC).", "Our DFT code, r²SCAN single point with band energies (8 atoms, 5×5×5 k-mesh, bands at 4 k-points): 18 s on 4 vCPUs (AMD EPYC).", "Our DFT code, r²SCAN DFPT Γ-point phonons, permittivity and Born charges with their ground state (8 atoms, 96 k-points, further k-points of its own for the field's response): 30 s on 16 vCPUs (AMD EPYC).", "pydefect, finite-size charge corrections, 10 runs: 2 to 3 s each on 4 vCPUs (AMD EPYC), summing to 22 s.", "Its runs, timed or not, include those on the perfect crystal, and the semilocal search for the defect's structures."]}}